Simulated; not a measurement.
{"formula": "Tl2SnS3", "space_group": "C2/m", "property": "electric field gradients and quadrupole couplings", "method": {"name": "r²SCAN+rVV10", "program": "dft", "known_error": "In our tests on 74 crystals, 83 quadrupole couplings of various elements lay typically 10% from the measured ones, and within 25% four times in five, though small ones can be far off."}, "notes": ["The gradients are for atoms at rest. Vzz is the tensor's principal value of largest size. A coupling is the size of eQVzz/h, for the isotope's tabulated quadrupole moment Q (Stone, IAEA, INDC(NDS)-0833, 2021). A site's number counts its element's sites in the structure's order.", "Spin–orbit coupling is left out, which can move the gradients at and beside Tl and Sn. In our tests it moved some heavy elements' by next to nothing, and Bi's in Bi₂Se₃ by over half.", "We haven't compared a gradient at Tl1 and Tl2 with measurement, so the known error doesn't cover it.", "The remaining notes are on the crystal's structure and ground state.", "A real form can lie above another if it is made at high pressure or temperature. DFT can also misrank two forms, as r²SCAN puts rutile above anatase, and hcp Co above bcc.", "Without spin–orbit coupling, a narrow gap in r²SCAN+rVV10 of a compound of Sb, Te, Hg or Tl can be too wide as well as too narrow.", "With spin–orbit coupling a gap in r²SCAN+rVV10 is usually too narrow, so it needn't be nearer the real one than the gap without."], "caution": "Some of these results are doubtful; see the notes after them.", "values": {"sites": {"Tl1": {"Vzz_1e21_V_per_m2": -1.9, "asymmetry": 0.41}, "Tl2": {"Vzz_1e21_V_per_m2": 1.87, "asymmetry": 0.05}, "Sn": {"Vzz_1e21_V_per_m2": -7.47, "asymmetry": 0.95}, "S1": {"Vzz_1e21_V_per_m2": -15.5, "asymmetry": 0.53, "Vzz_axis": "along c", "isotope": "33S", "quadrupole_coupling_size_MHz": 25.9, "highest_NQR_line_MHz": 13.6}, "S2": {"Vzz_1e21_V_per_m2": 13.2, "asymmetry": 0.18, "Vzz_axis": "towards a neighbouring Sn", "isotope": "33S", "quadrupole_coupling_size_MHz": 22.2, "highest_NQR_line_MHz": 11.1}, "S3": {"Vzz_1e21_V_per_m2": 12.8, "asymmetry": 0.18, "Vzz_axis": "towards a neighbouring Sn", "isotope": "33S", "quadrupole_coupling_size_MHz": 21.5, "highest_NQR_line_MHz": 10.8}}}, "structure": {"cell": {"a": 22.97, "b": 3.851, "c": 7.376, "beta": 93.69}, "sites": [["Tl", "4i", 0.0076, 0, 0.2535], ["Tl", "4i", 0.1614, 0, 0.7854], ["Sn", "4i", 0.3496, 0, 0.7224], ["S", "4i", 0.2172, 0, 0.2815], ["S", "4i", 0.4099, 0, 0.4742], ["S", "4i", 0.4139, 0, 0.9874]], "relaxed_in": "r²SCAN+rVV10", "starting_structure": "a measured one from the Crystallography Open Database"}, "ground_state": {"method": "r²SCAN+rVV10", "program": "dft", "energy_above_hull_meV_per_atom": 18, "magnetic_order": "none"}, "notes_on_the_results": {"notes": ["By Löwdin's projections, S1's p orbital along the axis of Vzz holds 1.81 electrons, and the two across it 1.40 each on average; S2's p orbital along the axis of Vzz holds 1.32 electrons, and the two across it 1.65 each on average; S3's p orbital along the axis of Vzz holds 1.33 electrons, and the two across it 1.64 each on average. These counts move charge from anions to cations, so they compare only between sites with like neighbours, and to about 0.03 electron. In our tests such counts followed large changes of a gradient, but not always those of about 10%.", "Where the asymmetry is near 1, Vzz's sign and axis say little.", "The remaining notes are on the crystal's structure and ground state.", "The crystal lies 18 meV per atom above another structure of this formula, one from our own calculations in space group Pnma."]}, "run_times": {"this_property": ["r²SCAN+rVV10 single point with electric field gradients (12 atoms, 120 k-points): 13 s on 16 vCPUs (AMD EPYC).", "r²SCAN+rVV10 single point (12 atoms, 120 k-points): 10 s on 16 vCPUs (AMD EPYC).", "Together these used 6.1 vCPU-minutes."]}}